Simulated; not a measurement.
{"formula": "SmCuSn", "space_group": "P6_3mc", "property": "Mössbauer parameters", "of": {"nucleus": "119Sn"}, "method": {"name": "r²SCAN", "program": "our DFT code", "known_error": "In our tests its isomer shifts missed 27 measured ones by 0.12 mm/s on average, and its splittings were typically a quarter off, and too large for tin(II)."}, "notes": ["The parameters are for atoms at rest. Velocities are for the γ ray of 23.87 keV. The splitting has the sign of eQVzz, for the excited level's tabulated quadrupole moment Q of −132 mb (Stone, IAEA, INDC(NDS)-0833, 2021).", "The isomer shift is against CaSnO₃ or SnO₂, from the density at the nucleus by a straight line that is fitted to the measured shifts of 27 sites. How well it ranks similar crystals hasn't been tested. Any hyperfine field from the 4f moments of Sm is left out.", "Spin–orbit coupling is left out, which can move the gradients at and beside Sn. In our tests it moved some heavy elements' by next to nothing, and Bi's in Bi₂Se₃ by over half.", "The remaining notes are on the crystal's structure and ground state.", "Sm is calculated as trivalent, with its 4f electrons held in the core, so their moment and levels are left out. Its PAW file is pslibrary's, regenerated with an added f projector that was set by agreement with VASP.", "The ground state's values with spin–orbit coupling are our DFT code's without it, plus the changes that VASP finds in r²SCAN, since our DFT code can't add it with our PAW files that hold 4f electrons in the core."], "values": {"sites": {"Sn": {"isomer_shift_mm_per_s": 1.72, "quadrupole_splitting_mm_per_s": -0.64, "Vzz_1e21_V_per_m2": 7.71, "asymmetry": 0, "Vzz_axis": "along c"}}}, "structure": {"cell": {"a": 4.553, "c": 7.491}, "sites": [["Sm", "2a", 0, 0, 0], ["Cu", "2b", "1/3", "2/3", 0.1835], ["Sn", "2b", "1/3", "2/3", 0.7686]], "relaxed_in": "r²SCAN", "starting_structure": "a calculated one from the Materials Project"}, "ground_state": {"method": "r²SCAN", "program": "our DFT code", "energy_above_hull_meV_per_atom": 12, "magnetic_order_without_4f_moments": "none"}, "notes_on_the_results": {"notes": ["By Löwdin's projections, Sn's valence shell holds 1.38 s and 3.35 p electrons, of which the p orbital along the axis of Vzz holds 1.07 electrons, and the two across it 1.14 each on average. These counts move charge from anions to cations, so they compare only between sites with like neighbours, and to about 0.03 electron. In our tests an imbalance of under 0.2 electron followed the gradient poorly. In a few test crystals an s electron was worth about +3.6 mm/s of shift, and a p electron −0.4.", "The remaining notes are on the crystal's structure and ground state.", "The crystal lies 12 meV per atom above another structure of this formula, one built by analogy with a form of SmAuSn, in space group F-43m."]}, "run_times": {"this_property": ["Our DFT code, r²SCAN single point with electric field gradients, 2 runs (6 atoms): 31 s (1,764 k-points) and 49 s (3,564 k-points) on 4 vCPUs (AMD EPYC).", "Our DFT code, r²SCAN single point (6 atoms, 847 k-points): 24 s on 4 vCPUs (AMD EPYC).", "Together these used 6.9 vCPU-minutes."]}}